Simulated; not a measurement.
{"formula": "Mg3ZnO4", "space_group": "Pm-3m", "property": "point defect", "of": {"defect": "Mg on Zn's site"}, "method": {"name": "r²SCAN supercell at one k-point, searched from several starting structures in PBEsol, corrected for its size, and set against HSE06's band edges", "program": "VASP 6.6.1, with our DFT code for the band edges and the permittivity, and pydefect 0.10.1 for the correction", "known_error": "This sort of defect wasn't checked systematically, but donors' levels deeper than 0.1 eV were 0.4 eV from measured ones on average, and anion vacancies' 0.6 eV; formation energies were 0.5 eV off for Schottky and Frenkel pairs, nearly all in halides, and a like calculation of neutral oxygen vacancies was 0.8 eV off."}, "notes": ["An electron that might trap itself beside it wasn't sought. Only the nearest neighbours are listed, so longer bonds may be left out.", "The remaining notes are on the crystal's structure and ground state.", "The gap in r²SCAN is typically 20 to 30% too narrow, by our tests."], "caution": "Some of these results are doubtful; see the notes after them.", "values": {"stable_charges": null, "transition_levels": null, "formation_energy_with_fermi_level_at_valence_band_top_eV": null, "formation_energy_with_fermi_level_in_mid_gap_eV": null}, "structure": {"cell": {"a": 4.223}, "sites": [["Mg", "3c", 0, 0.5, 0.5], ["Zn", "1a", 0, 0, 0], ["O", "1b", 0.5, 0.5, 0.5], ["O", "3d", 0.5, 0, 0]], "relaxed_in": "r²SCAN", "starting_structure": "a calculated one from the Materials Project"}, "ground_state": {"method": "r²SCAN", "program": "our DFT code", "energy_above_hull_meV_per_atom": 22, "magnetic_order": "none"}, "notes_on_the_results": {"notes": ["Charges from +2 to −2 were calculated, in a supercell of 96 atoms whose images lie 10.3 Å apart. There, at one mean-value k-point, away from Γ, VASP relaxed 14 defect structures with PBEsol, and then, with r²SCAN, the best at each charge that the defect held. A relaxation stops, often at its first step in the second functional, once it is predicted to gain under 4 meV more in the first or 8 meV in the second, and that gain is counted. One that runs out of steps may have up to 50 meV left. The size correction (after Kumagai and Oba) uses a static permittivity of 12.3.", "The band edges are HSE06's, by our DFT code, 4.2 eV apart. Aligned by the mean electrostatic potential, HSE06's valence-band top lies 0.97 eV below r²SCAN's, and its conduction-band bottom 0.21 eV above r²SCAN's, whose gap is 3.02 eV with the supercell's settings. Unless it is said below, a deep level stays put while those edges move, so its depth changes by that edge's shift.", "The defect's levels aren't settled, since the search for a trapped hole found only one that has at most a quarter of its orbital on any one atom, and whose depth this method can't give.", "What follows is what came out all the same, and none of it is settled. The states that are counted give no level in the gap.", "At a charge of 0, it has 6 O at 2.08 Å, where Zn had 6 O at 2.11 Å.", "Formation energy, not settled: −0.29 eV with the Fermi level in mid-gap (−0.29 eV at the valence-band top and −0.29 eV at the conduction-band bottom), under the conditions of growth that favour the defect most, with chemical potentials, counted from the elements at 0 K, of −2.67 eV for Mg and 0.00 eV for Zn, in equilibrium with solid MgO from the Materials Project and solid ZnO from the Materials Project. Where the energy is below zero, the defect would form until it had moved the Fermi level. These energies put the crystal 22 meV per atom above its competing phases of other formulas, which is within the functional's error, so it is taken as level with them, which narrows the chemical potentials' range or fixes them.", "These further numbers aren't settled. At a charge of +1 the search for a trapped hole found one that is bound by 0.05 eV, but only 24% of it lies on its leading atom. The distortion that traps the hole costs 0.80 eV, so that its light would peak at 3.36 eV."]}, "run_times": {"this_property": ["Our DFT code, r²SCAN single point (8 atoms, 128 k-points): 4 s on 4 vCPUs (AMD EPYC).", "Our DFT code, HSE06 single point with band energies (8 atoms, 5×5×5 k-mesh, bands at 1 k-point): 11 s on 16 vCPUs (AMD EPYC).", "Our DFT code, r²SCAN single point with band energies (8 atoms, 256 k-points, bands at 4 k-points): 3 s on 4 vCPUs (Intel Xeon 6975P-C).", "Our DFT code, r²SCAN DFPT Γ-point phonons, permittivity and Born charges with their ground state (8 atoms, 128 k-points, further k-points of its own for the field's response): 25 s on 4 vCPUs (Intel Xeon 6975P-C).", "pydefect, finite-size charge corrections, 14 runs: 2 to 4 s each on 4 vCPUs, summing to 40 s.", "Its runs, timed or not, include those on the perfect crystal, and any on an element, but not those behind its hull of competing phases."]}}